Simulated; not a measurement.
{"formula": "CaC2", "space_group": "C2/m", "property": "Bader charges", "method": {"name": "r²SCAN, with Bader's analysis of the density", "program": "our DFT code", "known_error": "In our tests on over 100 crystals, our DFT code's and VASP's mean charges of an element differed by 0.01 e in the median, and by about 0.3 e at most, in perchlorates, where our DFT code's match a calculation with all the electrons."}, "notes": ["A Bader charge is not an oxidation state: in a salt it's usually smaller, and in an alloy it also counts how the atoms share the space.", "Our own script averages the atoms' charges, and gives any maximum of the density on a bond between two like atoms of a non-metal or metalloid to those atoms.", "The remaining notes are on the crystal's structure and ground state.", "The gap in r²SCAN is typically 20 to 30% too narrow, by our tests."], "values": {"mean_charges_e": {"Ca": 1.58, "C": -0.79}, "mean_basin_volumes_Å3": {"Ca": 13.0, "C": 17.4}}, "structure": {"cell": {"a": 5.489, "b": 5.461, "c": 4.063, "beta": 128.28}, "sites": [["Ca", "2a", 0, 0, 0], ["C", "4i", 0.3946, 0, 0.8058]], "relaxed_in": "r²SCAN", "starting_structure": "a calculated one from the Materials Project"}, "ground_state": {"method": "r²SCAN", "program": "our DFT code", "energy_above_hull_meV_per_atom": 94, "magnetic_order": "none"}, "notes_on_the_results": {"notes": ["The remaining notes are on the crystal's structure and ground state.", "The crystal's relaxation began in space group P-1 with 6 atoms in the primitive cell, and ended within 0.03 Å of the higher symmetry of space group C2/m."]}, "run_times": {"this_property": ["Our DFT code, r²SCAN single point with Bader charges (3 atoms, 810 k-points): 5 s on 4 vCPUs (AMD EPYC)."]}}